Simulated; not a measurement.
{"formula": "VSI", "space_group": "P2_1/m", "property": "plasma frequency and Fermi velocity", "method": {"name": "r²SCAN+rVV10", "program": "The DFT code and BoltzTraP2 26.3.1", "known_error": "In our tests on 28 metals, its plasma frequencies missed the measured ones by 13% in the median and were mostly too high, most of all in the magnets Fe and FeSn, at 1.7 and 2.6 times the measured."}, "notes": ["BoltzTraP2 interpolated the bands from 1020 irreducible k-points. The sums over the Fermi surface are at 300 K, without spin–orbit coupling. The plasma frequency is Drude's, unscreened. All electrons are taken to have one mean free path λ, which isn't calculated. Correlations that make electrons heavier are left out.", "These are the figures of the magnetic order that is given, and can change much with that order.", "The remaining notes are on the crystal's structure and ground state.", "Without a U, r²SCAN+rVV10 can turn an insulating oxide or halide with moments into a metal.", "r²SCAN+rVV10 can give a metal moments that are too large, or that the real one lacks, and can choose the wrong order.", "r²SCAN's large moments on V made several metals' volumes over 5% too large in our tests."], "caution": "Some of these results are doubtful; see the notes after them.", "values": {"plasma_frequency_eV": 1.39, "rms_fermi_velocity_1e5_m_per_s": 2.69, "resistivity_times_mean_free_path_1e-16_ohm_m2": 70.4, "lowest_plasma_frequency_eV": 0.83, "highest_plasma_frequency_eV": 1.72, "resistivity_times_mean_free_path_along_best_axis_1e-16_ohm_m2": 48.6, "resistivity_times_mean_free_path_along_worst_axis_1e-16_ohm_m2": 180, "spin_polarisation_of_current_percent": 100}, "structure": {"cell": {"a": 3.784, "b": 4.704, "c": 8.602, "beta": 92.73}, "sites": [["V", "2e", 0.2057, 0.25, 0.1016], ["S", "2e", 0.6983, 0.25, 0.9259], ["I", "2e", 0.7377, 0.25, 0.3382]], "relaxed_in": "r²SCAN+rVV10", "starting_structure": "a calculated one from the Alexandria database"}, "ground_state": {"method": "r²SCAN+rVV10", "program": "dft", "energy_above_hull_meV_per_atom": 43, "magnetic_order": "ferromagnetic"}, "notes_on_the_results": {"notes": ["The plasma frequency is 1.72 eV along b, 1.47 normal to the bc plane and 0.83 along c, with a root mean square of 1.39.", "The resistivity times λ is 48.6 × 10⁻¹⁶ Ω m² along b, 60.7 normal to the bc plane and 180 along c, with a harmonic mean of 70.4.", "The mean plasma frequency is 1.39 eV for the majority spin and 0.00 eV for the minority spin, which add in squares. In these sums the two spins have 0.26 and 0.00 states per eV and atom. With one relaxation time, the current's spin polarisation is 100%, in favour of the majority spin.", "In this method it has few carriers, whose number rests on a slight overlap of the bands, so these figures are only rough."]}, "run_times": {"this_property": ["r²SCAN+rVV10 single point with band energies, 5 runs (6 atoms, 640 k-points, spin-polarised): from 14 s (bands at 392 k-points) to 32 s (bands at 1,020 k-points) on 16 vCPUs (Intel Xeon), summing to 1.8 min.", "BoltzTraP2, band interpolation and Boltzmann transport, 3 runs (6 atoms, 5 bands): from 2 s (148 irreducible k-points) to 5 s (1,020 irreducible k-points) on 4 vCPUs (AMD EPYC), summing to 9 s.", "Together these used 30 vCPU-minutes."]}}